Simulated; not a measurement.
{"formula": "CuFe2InSe4", "space_group": "I-42m", "property": "shifts of the vibrations at Γ with pressure", "method": {"name": "harmonic modes at Γ, from force constants by displacements in r²SCAN, in cells with 1% less and more volume, with the shape and atoms relaxed, in the same magnetic order", "program": "The DFT code, with our own scripts for the modes and their slopes", "known_error": "We haven't tested a magnet's slopes against measurement, but in 14 insulators without moments, half of 62 measured slopes, all under 10 cm⁻¹ per GPa, were met within 0.4."}, "notes": ["A Grüneisen parameter is −d ln ν/d ln V, and a slope is that times the frequency over the bulk modulus, both at zero pressure and 0 K.", "In our tests, two codes' Grüneisen parameters differed by up to 0.15 for lines above 170 cm⁻¹, and mostly by up to 0.4 for those from 90 to 150, and none under 90 was compared. For a line near 90 cm⁻¹ that pressure softens fast, they were −5.9 and −4.4.", "Polar modes are taken at their transverse frequencies.", "The remaining notes are on the crystal's structure and ground state.", "r²SCAN's large moments can open a gap in a chalcogenide or pnictide of Fe, Co or Ni that is really a metal, as FeSe is, though a real gap may also be over twice as wide.", "r²SCAN can choose the wrong magnetic order, or give one to a crystal that really has none."], "values": {"highest_mode_slope_cm-1_per_GPa": 7.5, "highest_mode_gruneisen_parameter": 2.03, "least_gruneisen_parameter_of_modes_from_50_cm-1": -2.2, "modes": [{"frequency_cm-1": 59, "symmetry": "E", "allowed_in": "Raman and infrared", "gruneisen_parameter": -2.2, "slope_cm-1_per_GPa": -2.1, "kinetic_energy_and_motion": "Se 42%, Fe 26%, In 21%"}, {"frequency_cm-1": 72, "symmetry": "B2", "allowed_in": "Raman and infrared", "gruneisen_parameter": -0.3, "slope_cm-1_per_GPa": -0.4, "kinetic_energy_and_motion": "In 36%, Se 33%, Cu 31%"}, {"frequency_cm-1": 73, "symmetry": "E", "allowed_in": "Raman and infrared", "gruneisen_parameter": -1.1, "slope_cm-1_per_GPa": -1.4, "kinetic_energy_and_motion": "Se 38%, Cu 27%, Fe 18%"}, {"frequency_cm-1": 96, "symmetry": "B1", "allowed_in": "Raman", "gruneisen_parameter": -0.6, "slope_cm-1_per_GPa": -0.9, "kinetic_energy_and_motion": "Fe 52%, Se 48%"}, {"frequency_cm-1": 160, "symmetry": "E", "allowed_in": "Raman and infrared", "gruneisen_parameter": 2.0, "slope_cm-1_per_GPa": 5.2, "kinetic_energy_and_motion": "Cu 47%, Fe 26%, Se 20%; stretches Cu–Se"}, {"frequency_cm-1": 170, "symmetry": "B2", "allowed_in": "Raman and infrared", "gruneisen_parameter": 2.12, "slope_cm-1_per_GPa": 5.9, "kinetic_energy_and_motion": "Cu 51%, In 18%, Se 16%; stretches Cu–Se"}, {"frequency_cm-1": 171, "symmetry": "A2", "allowed_in": "neither Raman nor infrared", "gruneisen_parameter": 1.38, "slope_cm-1_per_GPa": 3.9, "kinetic_energy_and_motion": "Se 100%; stretches Fe–Se"}, {"frequency_cm-1": 172, "symmetry": "A1", "allowed_in": "Raman", "gruneisen_parameter": 1.42, "slope_cm-1_per_GPa": 4.0, "kinetic_energy_and_motion": "Se 100%"}, {"frequency_cm-1": 180, "symmetry": "A1", "allowed_in": "Raman", "gruneisen_parameter": 1.42, "slope_cm-1_per_GPa": 4.2, "kinetic_energy_and_motion": "Se 100%"}, {"frequency_cm-1": 202, "symmetry": "E", "allowed_in": "Raman and infrared", "gruneisen_parameter": 1.38, "slope_cm-1_per_GPa": 4.6, "kinetic_energy_and_motion": "Se 58%, In 37%"}, {"frequency_cm-1": 213, "symmetry": "B2", "allowed_in": "Raman and infrared", "gruneisen_parameter": 1.71, "slope_cm-1_per_GPa": 6.0, "kinetic_energy_and_motion": "Se 62%, In 25%"}, {"frequency_cm-1": 217, "symmetry": "E", "allowed_in": "Raman and infrared", "gruneisen_parameter": 1.98, "slope_cm-1_per_GPa": 7.0, "kinetic_energy_and_motion": "Fe 54%, Se 44%; stretches Fe–Se"}, {"frequency_cm-1": 220, "symmetry": "E", "allowed_in": "Raman and infrared", "gruneisen_parameter": 2.03, "slope_cm-1_per_GPa": 7.3, "kinetic_energy_and_motion": "Fe 54%, Se 45%; stretches Fe–Se"}, {"frequency_cm-1": 223, "symmetry": "B2", "allowed_in": "Raman and infrared", "gruneisen_parameter": 1.48, "slope_cm-1_per_GPa": 5.4, "kinetic_energy_and_motion": "Fe 60%, Se 37%; stretches Fe–Se"}, {"frequency_cm-1": 225, "symmetry": "B1", "allowed_in": "Raman", "gruneisen_parameter": 2.03, "slope_cm-1_per_GPa": 7.5, "kinetic_energy_and_motion": "Se 52%, Fe 48%; stretches Fe–Se"}], "bulk_modulus_GPa": 61, "percent_change_of_axes_for_1_percent_of_volume": {"a": 0.35, "c": 0.3}}, "structure": {"cell": {"a": 5.681, "c": 11.637}, "sites": [["Cu", "2a", 0, 0, 0], ["Fe", "4d", 0, 0.5, 0.25], ["In", "2b", 0, 0, 0.5], ["Se", "8i", 0.2344, 0.2344, 0.1293]], "relaxed_in": "r²SCAN", "starting_structure": "a calculated one from the Materials Project"}, "ground_state": {"method": "r²SCAN", "program": "dft", "energy_above_hull_meV_per_atom": 55, "magnetic_order": "antiferromagnetic"}, "notes_on_the_results": {"notes": ["A separate calculation of its harmonic spectrum, by frozen waves, found no imaginary mode at its own wavevectors."]}, "run_times": {"this_property": ["r²SCAN relaxation in a fixed cell, 5 runs (8 atoms, 200 k-points, spin-polarised): from 20 s (1 step) to 66 s (3 steps) on 16 vCPUs, summing to 2.7 min.", "r²SCAN finite-difference Γ-point phonons with their ground state, 4 runs (8 atoms, spin-polarised): from 6.8 min (200 k-points) to 42 min (864 k-points) on 16 vCPUs (Intel Xeon), summing to 2.1 h.", "Together these used 34 vCPU-hours."]}}